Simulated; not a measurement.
{"formula": "AgMn2InTe4", "space_group": "I-42m", "property": "magnetocrystalline anisotropy and orbital moments", "method": {"name": "r²SCAN with spin–orbit coupling, in the projected form, by second variation, without the spins' canting", "program": "dft", "known_error": "On insulators with first-row d³ or high-spin d⁵ ions in our tests, it missed the measured anisotropy by up to 0.35 meV per magnetic atom. On eight of those in the DFT code, second variation missed by up to 0.13 meV, which was half of that crystal's measured value, and gave the wrong sign for one with a tiny anisotropy. r²SCAN has no unique form for spins that can tilt. On 60 random magnets with small cells, in the DFT code but with older PAW data and coarser k-meshes, the spin–orbit part in its multicollinear form, which we trust less, differed from the projected form's by a median of 21%, and had the other sign for 6."}, "notes": ["The anisotropy is for 0 K, and includes the dipolar energy. We haven't tested the orbital moments against measurements.", "The remaining notes are on the crystal's structure and ground state.", "Without a U, the gap in r²SCAN+rVV10 of a compound with moments on an open d shell can be several times too narrow.", "With spin–orbit coupling a gap in r²SCAN+rVV10 is usually too narrow, so it needn't be nearer the real one than the gap without.", "r²SCAN+rVV10 can choose the wrong magnetic order, or give one to a crystal that really has none."], "caution": "Some of these results are doubtful; see the notes after them.", "values": {"anisotropy_constant_MJ_per_m3": -0.11, "anisotropy_energy_meV_per_magnetic_atom": -0.09, "easy_plane_at_right_angles_to": "c", "direction_is_clear_of_the_known_error": false, "orbital_moments_μB": {"spins along c": {"Mn": 0.025}, "spins along a": {"Mn": 0.026}}}, "structure": {"cell": {"a": 6.384, "c": 12.572}, "sites": [["Ag", "2a", 0, 0, 0], ["Mn", "4d", 0, 0.5, 0.25], ["In", "2b", 0, 0, 0.5], ["Te", "8i", 0.2485, 0.2485, 0.1302]], "relaxed_in": "r²SCAN+rVV10", "starting_structure": "a calculated one from the Materials Project"}, "ground_state": {"method": "r²SCAN+rVV10", "program": "dft", "energy_above_hull_meV_per_atom": 14, "magnetic_order": "antiferromagnetic"}, "notes_on_the_results": {"notes": ["In the calculated order, spins are opposed in all of the Mn–Mn pairs at 4.51 Å and in all at 6.29 Å. The real crystal's pattern can be another.", "Spin–orbit coupling is added to the collinear state by second variation. In r²SCAN the spin moments within atomic spheres are Mn ±4.32 μB. Without spin–orbit coupling, and on a rough k-mesh, the gap is about 1.5 eV.", "The spins come out lying in the plane at right angles to c. Along c they cost 0.090 meV per magnetic atom more, so K = −0.113 MJ/m³, to within about 0.003 from the k-points and their smearing. In our tests on insulators semilocal functionals have missed by as much as this K, so which direction is easiest is in some doubt.", "In meV per magnetic atom, the energy along a less that along c is made of −0.110 from spin–orbit coupling in second variation and +0.020 from the dipolar fields between the atoms (without a sample's shape). Half the change in each element's spin–orbit energy is Ag −0.002, Mn −0.050, In −0.003, Te −0.054. That splits what two elements cause together equally between them, and would add up to the first part if second order were exact.", "Orbital moments are means over a site's atoms, projected on orthogonalised (Löwdin) atomic orbitals, in second variation, and positive where parallel to the atom's spin.", "The dipolar part is summed over the spin density of the run without spin–orbit coupling. It leaves out each atom's field on itself, taking an atom to be all the points that lie nearest to it.", "In its projected form, r²SCAN sees the spin density only along the direction that is being tested, so a tilt of the spins away from that direction has no exchange field. Symmetry lets the spins cant when they lie along some of these directions. The projected form leaves out the energy of that canting, which can exceed the whole anisotropy, and reverse its sign. Second variation in the multicollinear form, which includes canting but can also give an ion a false anisotropy, above all one of spin ½, would make the whole energy along a less that along c −0.115 meV per magnetic atom, in place of −0.090.", "The finest k-mesh has 256 points, with a smearing of 0.05 eV. The directions are compared by their free energies at that smearing. The PAW data and the cutoff, of 528 eV, are the defaults of the DFT code."]}, "run_times": {"this_property": ["r²SCAN single point (8 atoms, 32 k-points, spin-polarised): 14 s on 4 vCPUs (Intel Xeon).", "NumPy and SciPy, dipolar sum over the spin density: 6 s on 4 vCPUs (Intel Xeon).", "r²SCAN single point with force-theorem magnetic anisotropy, continued from the converged state, 3 runs (8 atoms, 32 k-points, spin-polarised): from 37 s to 2.1 min (256-point k-mesh for the non-self-consistent bands) on 4 vCPUs (Intel Xeon), summing to 4.4 min.", "Together these used 19 vCPU-minutes."]}}